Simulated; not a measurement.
{"series": "Loss of Cl from MCpCl2 as a radical, in the gas", "what_changes": "the central atom, M", "about": "These values are gathered from the members' own records, and the series may have further members that aren't given here. A pair of members is compared in the methods that have both. The methods disagree on it if two put it in opposite orders, each by more than any stated margin, and it's otherwise too close to tell if one is within that margin. Signs are counted likewise. A percentage is null where the mean size is within the margin. Agreement between methods doesn't show that they're right.", "quantities": [{"quantity": "the reaction's enthalpy at 298 K, in kJ/mol", "methods_and_checks": ["Single points, in Gaussian bases, on PBE0-D3(BJ) structures, with shared vibrational and spin–orbit terms. CCSD(T) is in a triple-zeta basis, with MP2's correction to quadruple zeta. A member may never have been made. The check that follows covers only the members that are marked as within it. On 36 measured main-group bond enthalpies (nearly all to H, halogens or alkyls, and none of them to Ga or In), ωB97M-V is off by a mean of 10 kJ/mol (3.1%), and passes the marks that were set beforehand."], "members": [{"member": "BCpCl2", "ωB97M-V": 489.0, "PBE0-D3(BJ)": 467.2, "r²SCAN-D4": 468.0, "ωB97M(2)": 493.0, "CCSD(T)": 492.1}, {"member": "AlCpCl2", "ωB97M-V": 480.7, "PBE0-D3(BJ)": 462.0, "r²SCAN-D4": 463.9, "ωB97M(2)": 471.5, "CCSD(T)": 468.3}, {"member": "GaCpCl2", "ωB97M-V": 401.3, "PBE0-D3(BJ)": 401.9, "r²SCAN-D4": 405.9, "ωB97M(2)": 404.8, "CCSD(T)": 403.4}, {"member": "InCpCl2", "ωB97M-V": 364.6, "PBE0-D3(BJ)": 354.0, "r²SCAN-D4": 352.1, "ωB97M(2)": 362.9, "CCSD(T)": 353.0}], "agreement": {"margin": 4.0, "all methods": {"on_each_member's_sign": {"agree": 4, "disagree": 0}, "on_each_pair's_order": {"agree": 6, "disagree": 0}}, "PBE0-D3(BJ) against ωB97M-V": {"on_each_member's_sign": {"agree": 4, "disagree": 0}, "on_each_pair's_order": {"agree": 6, "disagree": 0}, "mean_difference": -12.6, "mean_absolute_difference_as_percent_of_the_mean_size": 3.0, "mean_absolute_difference_in_changes_between_members_as_percent_of_their_mean_size": 16.6}, "r²SCAN-D4 against ωB97M-V": {"on_each_member's_sign": {"agree": 4, "disagree": 0}, "on_each_pair's_order": {"agree": 6, "disagree": 0}, "mean_difference": -11.4, "mean_absolute_difference_as_percent_of_the_mean_size": 3.2, "mean_absolute_difference_in_changes_between_members_as_percent_of_their_mean_size": 17.9}, "ωB97M(2) against ωB97M-V": {"on_each_member's_sign": {"agree": 4, "disagree": 0}, "on_each_pair's_order": {"agree": 6, "disagree": 0}, "mean_difference": -0.85, "mean_absolute_difference_as_percent_of_the_mean_size": 1.1, "mean_absolute_difference_in_changes_between_members_as_percent_of_their_mean_size": 9.9}, "CCSD(T) against ωB97M-V": {"on_each_member's_sign": {"agree": 4, "disagree": 0}, "on_each_pair's_order": {"agree": 6, "disagree": 0}, "mean_difference": -4.7, "mean_absolute_difference_as_percent_of_the_mean_size": 1.7, "mean_absolute_difference_in_changes_between_members_as_percent_of_their_mean_size": 13.3}}}, {"quantity": "the length of the bond that breaks, in Å", "methods_and_checks": ["Relaxed in PBE0-D3(BJ), in the DFT code. On 33 measured gas-phase bond lengths, PBE0-D3(BJ) is off by a mean of 0.009 Å (0.5%), and passes the marks that were set beforehand."], "members": [{"member": "BCpCl2", "PBE0-D3(BJ)": 1.754}, {"member": "AlCpCl2", "PBE0-D3(BJ)": 2.12}, {"member": "GaCpCl2", "PBE0-D3(BJ)": 2.139}, {"member": "InCpCl2", "PBE0-D3(BJ)": 2.329}]}]}